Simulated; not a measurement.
{"formula": "Gd2TeSe2", "space_group": "Immm", "property": "Bader charges", "method": {"name": "r²SCAN+rVV10, with Bader's analysis of the density", "program": "our DFT code", "known_error": "In our tests on over 100 crystals, our DFT code's and VASP's mean charges of an element differed by 0.01 e in the median, and by about 0.3 e at most, in perchlorates, where our DFT code's match a calculation with all the electrons."}, "notes": ["A Bader charge is not an oxidation state: in a salt it's usually smaller, and in an alloy it also counts how the atoms share the space.", "Our own script averages the atoms' charges, and gives any maximum of the density on a bond between two like atoms of a non-metal or metalloid to those atoms.", "The values leave out spin–orbit coupling.", "The remaining notes are on the crystal's structure and ground state.", "The gap in r²SCAN+rVV10 is typically 20 to 30% too narrow, by our tests.", "With spin–orbit coupling a gap in r²SCAN+rVV10 is usually too narrow, so it needn't be nearer the real one than the gap without.", "r²SCAN+rVV10 can choose the wrong magnetic order, or give one to a crystal that really has none."], "values": {"mean_charges_e": {"Gd": 1.83, "Te": -1.19, "Se": -1.24}, "mean_basin_volumes_Å3": {"Gd": 17.9, "Te": 51.1, "Se": 37.6}}, "structure": {"cell": {"a": 4.278, "b": 5.674, "c": 13.457}, "sites": [["Gd", "4i", 0, 0, 0.1651], ["Te", "2b", 0, 0.5, 0.5], ["Se", "4j", 0.5, 0, 0.308]], "relaxed_in": "r²SCAN+rVV10", "starting_structure": "a calculated one, made by putting other elements into a structure from the Materials Project or the Crystallography Open Database and relaxing it with the learned potential PET-OMat"}, "ground_state": {"method": "r²SCAN+rVV10", "program": "our DFT code", "energy_above_hull_meV_per_atom": 33, "magnetic_order": "antiferromagnetic"}, "run_times": {"this_property": ["Our DFT code, r²SCAN+rVV10 single point with Bader charges (10 atoms, 144 k-points, spin-polarised): 49 s on 16 vCPUs (AMD EPYC)."]}}